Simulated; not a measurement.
{"formula": "InVO4", "space_group": "Cmcm", "property": "surface energy and band edges", "of": {"face": "(0 1 0)", "termination": "half a plane of In, with 2 O at 0.21 Å beneath it as cut"}, "method": {"name": "r²SCAN on a slab, with HSE06 for the band edges that are marked so", "program": "dft", "known_error": "In our tests on ten faces, ionisation energies were on average 0.4 eV off in HSE06 and 0.8 in r²SCAN, and up to 1.1 and 1.7 too low (MgO), and seven faces' affinities 0.3 and 0.4 eV off on average, and up to 0.9 and 1.2; the surface energy is untested."}, "notes": ["The band edges are the crystal's own, and leave out the face's states in the gap.", "The cut leaves half of one plane on each side, and a face that ends in a whole plane can have very different values.", "The cut breaks 15.7 In–O (2.14 to 2.18 Å) bonds per nm², for the two new faces together.", "The slab is bare and stoichiometric. A learned potential (PET-OMat) chose its cut and starting positions, from which r²SCAN relaxed it, with its middle held. A reconstruction may have been missed.", "The remaining notes are on the crystal's structure and ground state.", "In our tests on thirteen oxides of pentavalent V, the gap in r²SCAN was from 13% narrower than the measured one to 30% wider, and more often wider."], "caution": "Some of these results are doubtful; see the notes after them.", "values": {"surface_energy_J_per_m2": 0.87, "ionisation_energy_eV": 9.21, "electron_affinity_eV": 5.61, "ionisation_energy_hse06_eV": 9.97, "electron_affinity_hse06_eV": 5.26, "gap_at_face_eV": 3.1, "filled_surface_states_above_valence_top_eV": 0.5, "tensile_surface_stress_averaged_over_directions_N_per_m": -2.1, "outer_atoms_move_out_from_slab_middle_A": {"In": -1.5}}, "structure": {"cell": {"a": 5.745, "b": 8.523, "c": 6.645}, "sites": [["In", "4a", 0, 0, 0], ["V", "4c", 0, 0.3599, 0.25], ["O", "8f", 0, 0.248, 0.0458], ["O", "8g", 0.2431, 0.9752, 0.25]], "relaxed_in": "r²SCAN", "starting_structure": "a measured one from the Crystallography Open Database", "slab": {"atoms": 60, "thickness_A": 21.3, "surface_cell": {"a": 5.75, "b": 6.64, "gamma": 90.0}}}, "ground_state": {"method": "r²SCAN", "program": "dft", "energy_above_hull_meV_per_atom": 0, "magnetic_order": "none"}, "notes_on_the_results": {"notes": ["Relaxing moves In atoms by up to 2.2 Å, so the values are of a face that has rearranged, and may no longer end as it was cut."]}, "run_times": {"this_property": ["The learned potential PET-OMat, screening and relaxations of candidate slabs, 3 runs (at most 128 atoms): from 2.1 min (1 face) to 8.7 min (13 faces) on 16 vCPUs (AMD EPYC), summing to 14 min.", "r²SCAN relaxation in a fixed cell, 8 runs (cell with vacuum): from 35 s (36 atoms, 12 k-points, 5 steps) to 5.4 min (60 atoms, 9 k-points, 9 steps) on 16 vCPUs, summing to 18 min.", "r²SCAN single point, 8 runs (cell with vacuum): from 16 s (48 atoms, 6 k-points) to 2.4 min (60 atoms, 16 k-points) on 16 vCPUs, summing to 7.9 min.", "r²SCAN single point, 7 runs: from 6 s (12 atoms, 96 k-points) to 57 s (36 atoms, 16 k-points, cell with vacuum) on 4 vCPUs (AMD EPYC), summing to 2.5 min.", "r²SCAN single point with band energies, 4 runs (cell with vacuum): from 64 s to 5.4 min (both of those: 60 atoms, 16 k-points, bands at 22 k-points) on 16 vCPUs, summing to 16 min.", "r²SCAN single point with band energies, 2 runs (12 atoms, bands at 1 k-point): 4 s (45 k-points) and 4 s (48 k-points) on 4 vCPUs (AMD EPYC).", "HSE06 single point with band energies (12 atoms, 45 k-points, bands at 1 k-point): 24 s on 16 vCPUs (Intel Xeon).", "HSE06 single point, 4 runs (6 k-points, cell with vacuum): from 4.8 min (36 atoms) to 18 min (48 atoms) on 16 vCPUs, summing to 38 min.", "Together these used 25 vCPU-hours.", "These runs were for 4 cuts of its faces together."]}}